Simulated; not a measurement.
{"formula": "Rh4Ir5", "space_group": "I4/mmm", "property": "electric field gradients and quadrupole couplings", "method": {"name": "r²SCAN", "program": "dft", "known_error": "These runs use's own PAW data, which differ from the ground state's."}, "notes": ["The gradients are for atoms at rest. Vzz is the tensor's principal value of largest size. A coupling is the size of eQVzz/h, for the isotope's tabulated quadrupole moment Q (Stone, IAEA, INDC(NDS)-0833, 2021). A site's number counts its element's sites in the structure's order.", "Spin–orbit coupling is left out, which can move the gradients at and beside Ir. In our tests it moved some heavy elements' by next to nothing, and Bi's in Bi₂Se₃ by over half."], "caution": "Some of these results are doubtful; see the notes after them.", "values": {"sites": {"Rh": {"Vzz_1e21_V_per_m2": -0.58, "asymmetry": 0.46}, "Ir1": {"Vzz_1e21_V_per_m2": -1.97, "asymmetry": 0.0, "Vzz_axis": "along c", "isotope": "191Ir", "quadrupole_coupling_size_MHz": 38.8, "highest_NQR_line_MHz": 19.4}, "Ir2": {"Vzz_1e21_V_per_m2": -1.15, "asymmetry": 0.49, "Vzz_axis": "at right angles to c", "isotope": "191Ir", "quadrupole_coupling_size_MHz": 22.8, "highest_NQR_line_MHz": 11.8}}}, "structure": {"cell": {"a": 8.115, "c": 3.824}, "sites": [["Rh", "8i", 0.3303, 0, 0], ["Ir", "2a", 0, 0, 0], ["Ir", "8h", 0.3337, 0.3337, 0]], "relaxed_in": "r²SCAN", "starting_structure": "a calculated one from the Alexandria database"}, "ground_state": {"method": "r²SCAN", "program": "dft", "energy_above_hull_meV_per_atom": 2, "magnetic_order": "none"}, "notes_on_the_results": {"notes": ["At Ir2, a coarser mesh of k-points changes the gradient by 9%.", "By Löwdin's projections in the DFT code, Ir1's d orbitals hold 7.84 electrons, and dxy + dx²−y² − (dxz + dyz)/2 − dz² is +0.01, with z along the axis of Vzz; Ir2's d orbitals hold 7.83 electrons, and dxy + dx²−y² − (dxz + dyz)/2 − dz² is +0.01, with z along the axis of Vzz. These counts move charge from anions to cations, so they compare only between sites with like neighbours, and to about 0.03 electron. A positive imbalance makes Vzz more positive, but uneven p orbitals, which aren't counted, often outweigh it.", "The gradient at Ir1 and Ir2 is less sure than the known error says.", "At Rh, a coarser mesh of k-points may change the gradient by up to a quarter, or by 0.04 × 10²¹ V/m² where it is small."]}, "run_times": {"this_property": ["r²SCAN single point with electric field gradients (9 atoms, 3,000 k-points): 48 s on 4 vCPUs (Intel Xeon).", "r²SCAN single point with electric field gradients on a coarser k-mesh as a check (9 atoms, 1,536 k-points): 41 s on 4 vCPUs (Intel Xeon).", "r²SCAN single point (9 atoms, 648 k-points): 25 s on 4 vCPUs (AMD EPYC).", "Together these used 7.6 vCPU-minutes."]}}